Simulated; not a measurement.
{"formula": "C6H6Cl2KNO3S", "space_group": "P2_1/c", "property": "orbital make-up of the electronic states", "method": {"name": "r²SCAN+rVV10, with Löwdin's projections of the states", "program": "our DFT code", "known_error": "In our tests on 61 crystals, our DFT code and VASP agreed within 0.05 eV on a centre and 1 point on a share nine times in ten, but another choice of orbitals often changes a share by 10 to 60% of itself, and typically moves a centre by 0.1 eV, or by 0.3 for an early metal's d and 0.7 for a metal's p."}, "notes": ["Our DFT code projects the states on free atoms' orbitals, made orthogonal by Löwdin's method, and our own script averages over energy, so counts and shares are approximate.", "A shell's centre is the mean energy of the middle 80% of its filled states, over all its element's atoms, and its marks are the means around their 10% and 90% points. Its count includes its share of the bonds, so a formally empty shell has one too.", "Energies are from the valence-band top, and states are counted down to −12 eV, or −17 for K 3p. A shell may have gaps between its marks, so its centre is a mean and needn't be a level. Weight in a distant band can pull a mark far out, and the centre too.", "The shares of the highest filled and the lowest empty state are means over any states that are degenerate with them. Those within 0.3 eV can differ, since a flatter band nearby can outweigh that state.", "The rest of the states lies in shells that aren't named, such as most elements' outer s, or in no orbital, as between the atoms. Most metals' empty p shells aren't projected on, so their neighbours' counts and shares take in part of that weight.", "The remaining notes are on the crystal's structure and ground state.", "The gap in r²SCAN+rVV10 is typically 20 to 30% too narrow, by our tests."], "caution": "Some of these results are doubtful; see the notes after them.", "structure": {"cell": {"a": 15.338, "b": 9.75, "c": 6.674, "beta": 100.08}, "sites": [["K", "4e", 0.0615, 0.1112, 0.3766], ["C", "4e", 0.2687, 0.055, 0.8824], ["C", "4e", 0.3046, 0.5595, 0.3019], ["C", "4e", 0.3149, 0.1779, 0.9104], ["C", "4e", 0.3881, 0.551, 0.2501], ["C", "4e", 0.3989, 0.1867, 0.8603], ["C", "4e", 0.4347, 0.0719, 0.7824], ["O", "4e", 0.0516, 0.7001, 0.8651], ["O", "4e", 0.0995, 0.0045, 0.7707], ["O", "4e", 0.1476, 0.1701, 0.0486], ["N", "4e", 0.1631, 0.5903, 0.5964], ["H", "4e", 0.0786, 0.6653, 0.7533], ["H", "4e", 0.0981, 0.7568, 0.9427], ["H", "4e", 0.2683, 0.6554, 0.2826], ["H", "4e", 0.2856, 0.2662, 0.971], ["H", "4e", 0.4174, 0.6395, 0.1901], ["H", "4e", 0.4358, 0.2182, 0.3818], ["S", "4e", 0.1629, 0.0404, 0.9518], ["Cl", "4e", 0.2407, 0.5647, 0.8216], ["Cl", "4e", 0.4586, 0.5804, 0.7703]], "relaxed_in": "r²SCAN+rVV10", "starting_structure": "a measured one from the Crystallography Open Database"}, "values": {"filled_shells": {"K 3p": {"electrons_per_atom": 6.0, "centre_eV": -11.63, "lower_mark_eV": -11.8, "upper_mark_eV": -11.4}, "C 2p": {"electrons_per_atom": 2.8, "centre_eV": -4.81, "lower_mark_eV": -9.7, "upper_mark_eV": -1.0}, "O 2p": {"electrons_per_atom": 4.9, "centre_eV": -3.62, "lower_mark_eV": -7.3, "upper_mark_eV": -1.6}, "N 2p": {"electrons_per_atom": 3.7, "centre_eV": -2.77, "lower_mark_eV": -7.1, "upper_mark_eV": 0.0}, "H 1s": {"electrons_per_atom": 0.6, "centre_eV": -6.11, "lower_mark_eV": -9.7, "upper_mark_eV": -3.4}, "S 3p": {"electrons_per_atom": 1.5, "centre_eV": -6.99, "lower_mark_eV": -10.6, "upper_mark_eV": -3.9}, "Cl 3p": {"electrons_per_atom": 5.0, "centre_eV": -3.06, "lower_mark_eV": -6.6, "upper_mark_eV": -0.8}}, "shares_within_0.3_eV_of_the_valence_band_top_percent": {"N 2p": 52, "Cl 3p": 25, "O 2p": 10, "C 2p": 8, "S 3p": 1, "the rest": 3}, "shares_within_0.3_eV_of_the_conduction_band_bottom_percent": {"C 2p": 63, "Cl 3p": 11, "N 2p": 8, "O 2p": 4, "S 3p": 3, "the rest": 11}, "shares_of_the_highest_filled_state_percent": {"N 2p": 49, "Cl 3p": 24, "C 2p": 12, "O 2p": 10, "S 3p": 1, "the rest": 3}, "shares_of_the_lowest_empty_state_percent": {"C 2p": 62, "Cl 3p": 11, "N 2p": 8, "O 2p": 4, "S 3p": 3, "the rest": 12}}, "ground_state": {"method": "r²SCAN+rVV10", "program": "our DFT code", "energy_above_hull_meV_per_atom": 356, "magnetic_order": "none"}, "notes_on_the_results": {"notes": ["What a shell has below the lowest energy that is counted, as in the 2s bands of N, O and F, is left out, so its count can be short. That limit may run through a band here, so the marks and centres of S 3p may depend on it.", "The highest energy at which K 3p holds most of the states is −11.47 eV, and the next band begins 0.60 eV above that.", "The remaining notes are on the crystal's structure and ground state.", "Its volume ends 6% smaller than in the measured structure from which it began. The calculation leaves out thermal and zero-point expansion."]}, "run_times": {"this_property": ["Our DFT code, r²SCAN+rVV10 single point with density of states (80 atoms, 36 k-points, 216-point k-mesh for the density of states): 3.9 min on 16 vCPUs (AMD EPYC)."]}}